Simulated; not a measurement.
{"material": "HfO2 with Sc on 6.25% of the cation sites and compensating vacancies on 1.56% of the O sites, as a (001) film at -1% biaxial strain", "wanted": "its permittivity, stiffness and piezoelectric constants", "series": ["Fluorite oxides with 2 Sc on cation sites and 1 anion vacancy, in a cell of 32 formula units, as a (001) film at -1% strain: the host changes", "HfO2 with 2 X on cation sites and 1 anion vacancy, in a cell of 32 formula units, as a (001) film at -1% strain: the element X changes", "HfO2 with 2 Sc on cation sites and 1 anion vacancy, in a cell of 32 formula units, as a (001) film: the strain changes"], "method": "Plane-wave PAW DFT in our DFT code, at 0 K, in a neutral periodic cell of 32 formula units, Hf30Sc2O63, with a smooth cutoff centred at 570 eV (510 in HSE06). Structures were searched with the learned potential PET-MAD, and relaxed on the forces of r²SCAN+rVV10. The cations are in one fixed quasi-random arrangement. Vacancies and guest anions are on the lowest sites that a search of each stress-free phase found. The search for the tetragonal phase leans against forms in which Hf and Zr lose their eighth bond, so such a form can lie lower. The film is a bulk cell with no surfaces, whose plane is held at this strain from the same composition's stress-free polar phase (positive is tensile). It can stretch and shear out of that plane. The other phases are clamped to that plane, each in the lowest of the orientations that fit it best. One that wasn't found may last in an orientation that fits less well. Values in r²SCAN, PBEsol and LDA are each relaxed again in that functional, on its own lattice. Gaps are between the last filled and the first empty level on four k-points that include Γ, after a search for lower electronic states, and HSE06's are on the r²SCAN+rVV10 structures. Optical permittivities and Born charges are by perturbation theory, on k-points that our DFT code refines. The ions' harmonic response, the stiffness and the Berry phases are by finite differences on the k-point (¼, ¼, ¼).", "definitions": "Permittivities are relative and at fixed strain, stiffnesses are at fixed field, and piezoelectric constants are the proper ones. All are those of one domain, with no part from moving walls, hopping defects or a change of phase. Axes 1, 2 and 3 are x, y and z, which lie along or near each cell's a, b and c. In the polar phase a is the long axis, and c points along the polarisation as counted from the fluorite structure. The tetragonal phase has a cell like the fluorite's, and its fourfold axis is that of its largest shift, which is usually a. d33f is along the normal of the film, with the plane across it clamped. A mean is a third of the trace. Stiffnesses are the slopes of the stress in the strained state, and C13 is that of σ3. The effective polar frequency is that at which one vibration with all the Born charges' strength would give the ions' part of the permittivity. The shifts are means along axis 3, for a field or a strain along it, and linearity is tested only there. Coordinations are Hoppe's effective ones.", "known_errors": ["Mean errors of r²SCAN+rVV10 against measurements at room temperature, with marks that were set beforehand: monoclinic and polar fluorites' static permittivity, 17% on 4 values (mark 25%); bulk yttria-stabilised zirconia's static permittivity, 21% on 4 values (mark 20%) and 44% on 1 change with doping, which misses; doped tetragonal and cubic films' static permittivity, 41% on 6 values (mark 25%), which misses; yttria-stabilised zirconia's optical permittivity, 9% on 1 value (mark 10%).", "For HfO2 and its alloys alone, the sizes were off by these amounts: static permittivity −31 to +145% (8 values).", "For ZrO2 and its alloys alone, the sizes were off by these amounts: static permittivity −11 to +27% (6 values); optical permittivity +9% (1 value).", "Laboratories differ by up to about half on these permittivities. Stiffnesses, piezoelectric constants, strained films and uncompensated vacancies weren't checked against measurements.", "Against denser k-meshes, in one or two doped cells, the semilocal permittivities, stiffnesses and e33 moved by 0.2% at most, and the shears' e by under 2%, but the one k-point splits tetragonal HfO2's two equal principal values by up to 6%.", "In 16 polar cells VASP, along our DFT code's patterns of shifts, differed on average by 2.9% in the ions' part of ε33, 3.7% in e33 and 0.6% in C33.", "In 3 doped hafnias, the standard deviation between two or three quasi-random arrangements was 0 to 2% in the monoclinic phase's mean static permittivity, 1 to 5% in the polar one's, 18 to 39% in the tetragonal one's and 7 to 43% in e33.", "In 5 doped zirconias, the standard deviation between two or three quasi-random arrangements was 0 to 1% in the monoclinic phase's mean static permittivity, 1 to 10% in the polar one's, 2 to 7% in the tetragonal one's and 3 to 32% in e33."], "doubts": ["Some of these results are doubtful; see the notes after them."], "phases": {"polar orthorhombic (Pca2₁)": {"mean_static_permittivity": {"r²SCAN+rVV10": 20.0, "r²SCAN": 20.6, "PBEsol": 21.3, "LDA": 20.3}, "static_permittivity_normal_to_the_film": {"r²SCAN+rVV10": 21.2, "r²SCAN": 21.8, "PBEsol": 22.2, "LDA": 21.1}, "static_permittivity_11_22_33": {"r²SCAN+rVV10": [17.9, 21.0, 21.2], "r²SCAN": [18.3, 21.6, 21.8], "PBEsol": [19.0, 22.7, 22.2], "LDA": [18.2, 21.7, 21.1]}, "mean_optical_permittivity": {"r²SCAN+rVV10": 4.7, "r²SCAN": 4.68, "PBEsol": 5.1, "LDA": 5.13}, "e33_C_per_m2": {"r²SCAN+rVV10": -0.97, "r²SCAN": -0.83, "PBEsol": -0.91, "LDA": -1.07}, "e31_C_per_m2": {"r²SCAN+rVV10": -0.99, "r²SCAN": -1.17, "PBEsol": -0.98, "LDA": -0.78}, "e32_C_per_m2": {"r²SCAN+rVV10": -1.33, "r²SCAN": -1.31, "PBEsol": -1.29, "LDA": -1.28}, "e15_C_per_m2": {"r²SCAN+rVV10": -0.1, "r²SCAN": -0.14, "PBEsol": -0.09, "LDA": -0.04}, "e24_C_per_m2": {"r²SCAN+rVV10": 0.68, "r²SCAN": 0.68, "PBEsol": 0.72, "LDA": 0.76}, "d33f_pm_per_V": {"r²SCAN+rVV10": -2.3, "r²SCAN": -1.96, "PBEsol": -2.27, "LDA": -2.54}, "C11_C22_C33_GPa": {"r²SCAN+rVV10": [433, 413, 422], "r²SCAN": [418, 412, 423], "PBEsol": [413, 394, 404], "LDA": [445, 413, 421]}, "C23_C13_C12_GPa": {"r²SCAN+rVV10": [144, 134, 181], "r²SCAN": [142, 126, 172], "PBEsol": [140, 131, 174], "LDA": [150, 147, 192]}, "C44_C55_C66_GPa": {"r²SCAN+rVV10": [94, 97, 138], "r²SCAN": [92, 93, 134], "PBEsol": [86, 91, 130], "LDA": [90, 99, 139]}, "gap_eV": {"r²SCAN+rVV10": 3.88, "r²SCAN": 3.98, "PBEsol": 3.51, "LDA": 3.44, "HSE06": 5.05}, "lattice_constants_A": {"r²SCAN+rVV10": [5.172, 4.969, 5.088], "r²SCAN": [5.188, 4.98, 5.102], "PBEsol": [5.169, 4.967, 5.087], "LDA": [5.123, 4.927, 5.043]}, "what_explains_them_in_r²SCAN+rVV10": {"angles_deg": [89.8, 89.8, 90.0], "volume_per_cation_site_A3": 32.68, "density_g_per_cm3": 10.244, "by_element": {"Sc": {"coordination": 6.3, "bond_A": 2.127, "bader_charge_e": 2.11, "mean_born_charge_e": 3.91, "shift_against_O_pm_per_MV_per_cm": 0.85, "shift_against_O_pm_per_percent_of_strain": -1.07}, "Hf": {"coordination": 6.7, "bond_A": 2.12, "bader_charge_e": 2.73, "mean_born_charge_e": 5.18, "shift_against_O_pm_per_MV_per_cm": 0.66, "shift_against_O_pm_per_percent_of_strain": -0.8}, "O": {"coordination": 3.4, "bond_A": 2.119, "bader_charge_e": -1.36, "mean_born_charge_e": -2.59}}, "mean_stress_in_the_plane_GPa": -4.9, "anions'_mean_polar_shift_A": 0.279, "vacancies'_and_guest_anions'_sites": [{"what": "anion vacancy", "bonded_sites": ["Hf", "Hf", "Sc"], "nearest_dopant_A": 2.0}], "effective_polar_frequency_per_cm": 321, "ions'_part_of_the_permittivity_33": {"linear": 16.6, "between fields of ±1 MV/cm": 16.6}, "with_the_ions_clamped": {"e33_C_per_m2": 0.61, "C33_GPa": 459}, "ions'_part_of_e33_C_per_m2": {"linear": -1.58, "between strains of ±0.5%": -1.58}}}, "tetragonal (P4₂/nmc)": {"orientation": "It has its fourfold axis in the film's plane.", "mean_static_permittivity": {"r²SCAN+rVV10": 54.9, "r²SCAN": 74.8, "PBEsol": 61.7, "LDA": 45.8}, "static_permittivity_normal_to_the_film": {"r²SCAN+rVV10": 79.9, "r²SCAN": 113.5, "PBEsol": 91.2, "LDA": 63.7}, "static_permittivity's_principal_values": {"r²SCAN+rVV10": [17.8, 61.7, 85.1], "r²SCAN": [17.8, 84.0, 122.7], "PBEsol": [19.1, 69.0, 96.8], "LDA": [19.1, 52.1, 66.1]}, "mean_optical_permittivity": {"r²SCAN+rVV10": 4.75, "r²SCAN": 4.72, "PBEsol": 5.16, "LDA": 5.19}, "gap_eV": {"r²SCAN+rVV10": 4.61, "r²SCAN": 4.65, "PBEsol": 4.13, "LDA": 4.12, "HSE06": 5.77}, "lattice_constants_A": {"r²SCAN+rVV10": [5.172, 4.969, 5.065], "r²SCAN": [5.188, 4.98, 5.079], "PBEsol": [5.169, 4.967, 5.062], "LDA": [5.123, 4.927, 5.016]}, "share_of_Hf_and_Zr_with_eight_bonds_of_those_that_vacancies_allow": {"r²SCAN+rVV10": 1.0, "r²SCAN": 1.0, "PBEsol": 1.0, "LDA": 1.0}, "what_explains_them_in_r²SCAN+rVV10": {"angles_deg": [89.7, 90.0, 90.0], "volume_per_cation_site_A3": 32.54, "density_g_per_cm3": 10.291, "by_element": {"Sc": {"coordination": 6.4, "bond_A": 2.159, "bader_charge_e": 2.13, "mean_born_charge_e": 3.95, "shift_against_O_pm_per_MV_per_cm": 2.83}, "Hf": {"coordination": 6.7, "bond_A": 2.134, "bader_charge_e": 2.73, "mean_born_charge_e": 5.26, "shift_against_O_pm_per_MV_per_cm": 2.97}, "O": {"coordination": 3.4, "bond_A": 2.135, "bader_charge_e": -1.37, "mean_born_charge_e": -2.63}}, "mean_stress_in_the_plane_GPa": -3.3, "anions'_mean_tetragonal_shift_along_a_b_c_A": [0.24, 0.0, 0.0], "vacancies'_and_guest_anions'_sites": [{"what": "anion vacancy", "bonded_sites": ["Hf", "Hf", "Hf", "Sc"], "nearest_dopant_A": 2.0}], "effective_polar_frequency_per_cm": 178, "ions'_part_of_the_permittivity_33": {"linear": 75.0, "between fields of ±1 MV/cm": 74.6}}}, "monoclinic (P2₁/c)": {"orientation": "It has its long axis (when stress-free) along the film's normal and its twofold axis in the film's plane.", "mean_static_permittivity": {"r²SCAN+rVV10": 16.6, "r²SCAN": 17.0, "PBEsol": 17.5, "LDA": 16.8}, "static_permittivity_normal_to_the_film": {"r²SCAN+rVV10": 14.5, "r²SCAN": 14.8, "PBEsol": 15.2, "LDA": 14.4}, "static_permittivity's_principal_values": {"r²SCAN+rVV10": [14.1, 17.6, 18.2], "r²SCAN": [14.4, 18.1, 18.5], "PBEsol": [14.8, 18.5, 19.3], "LDA": [14.1, 17.7, 18.5]}, "mean_optical_permittivity": {"r²SCAN+rVV10": 4.57, "r²SCAN": 4.54, "PBEsol": 4.95, "LDA": 4.97}, "gap_eV": {"r²SCAN+rVV10": 4.09, "r²SCAN": 4.17, "PBEsol": 3.7, "LDA": 3.63, "HSE06": 5.27}, "lattice_constants_A": {"r²SCAN+rVV10": [5.172, 4.969, 5.291], "r²SCAN": [5.188, 4.98, 5.319], "PBEsol": [5.169, 4.967, 5.302], "LDA": [5.123, 4.927, 5.255]}, "what_explains_them_in_r²SCAN+rVV10": {"angles_deg": [98.4, 90.0, 90.0], "volume_per_cation_site_A3": 33.63, "density_g_per_cm3": 9.957, "by_element": {"Sc": {"coordination": 6.1, "bond_A": 2.114, "bader_charge_e": 2.1, "mean_born_charge_e": 3.88, "shift_against_O_pm_per_MV_per_cm": 0.51}, "Hf": {"coordination": 6.6, "bond_A": 2.113, "bader_charge_e": 2.71, "mean_born_charge_e": 5.11, "shift_against_O_pm_per_MV_per_cm": 0.39}, "O": {"coordination": 3.4, "bond_A": 2.113, "bader_charge_e": -1.36, "mean_born_charge_e": -2.56}}, "mean_stress_in_the_plane_GPa": -5.3, "vacancies'_and_guest_anions'_sites": [{"what": "anion vacancy", "bonded_sites": ["Hf", "Hf", "Sc"], "nearest_dopant_A": 2.0}], "effective_polar_frequency_per_cm": 358, "ions'_part_of_the_permittivity_33": {"linear": 10.1, "between fields of ±1 MV/cm": 10.1}}}}, "changes": {"from": "HfO2 with Sc on 6.25% of the cation sites and compensating vacancies on 1.56% of the O sites, as a (001) film at 0% biaxial strain", "the polar phase's static permittivity normal to the film": {"r²SCAN+rVV10": -0.5, "r²SCAN": -0.5, "PBEsol": -0.5, "LDA": -0.3, "methods_agree_on_the_sign": "yes"}, "the polar phase's e33, in C/m²": {"r²SCAN+rVV10": 0.28, "r²SCAN": 0.3, "PBEsol": 0.29, "LDA": 0.26, "methods_agree_on_the_sign": "yes"}, "the polar phase's d33 with its plane clamped, in pm/V": {"r²SCAN+rVV10": 0.78, "r²SCAN": 0.84, "PBEsol": 0.82, "LDA": 0.76, "methods_agree_on_the_sign": "yes"}, "the tetragonal phase's static permittivity normal to the film, with its fourfold axis in the film's plane": {"methods_agree_on_the_sign": "yes", "note": "In at least one method the other case's tetragonal cell is far from its pure phase."}, "the monoclinic phase's static permittivity normal to the film, with its long axis (when stress-free) along the film's normal and its twofold axis in the film's plane": {"r²SCAN+rVV10": -0.2, "r²SCAN": -0.2, "PBEsol": -0.2, "LDA": -0.2, "methods_agree_on_the_sign": "too close to tell"}}, "r²SCAN+rVV10_structure_of_the_polar_phase": {"cell_A": [[10.344, 0.0, 0.0], [0.0, 9.937, 0.0], [0.037, 0.032, 10.175]], "fractional_positions": {"Sc": "0.9845 0.9946 0.9979; 0.7753 0.4716 0.7400", "Hf": "0.9828 0.9903 0.5028; 0.0143 0.7582 0.7542; 0.0177 0.7607 0.2505; 0.9806 0.4910 0.9980; 0.9834 0.4911 0.4988; 0.0176 0.2567 0.7514; 0.0175 0.2586 0.2480; 0.7672 0.9875 0.7504; 0.7695 0.9943 0.2524; 0.7423 0.7680 0.0172; 0.7344 0.7579 0.4998; 0.7670 0.4909 0.2516; 0.7354 0.2583 0.0011; 0.7338 0.2571 0.4985; 0.4841 0.9912 0.9959; 0.4829 0.9944 0.4967; 0.4994 0.7654 0.7401; 0.5153 0.7599 0.2493; 0.4869 0.4909 0.0018; 0.4857 0.4887 0.5022; 0.5187 0.2601 0.7516; 0.5162 0.2599 0.2494; 0.2605 0.9932 0.7501; 0.2658 0.9909 0.2478; 0.2309 0.7602 0.0009; 0.2301 0.7585 0.4989; 0.2680 0.4892 0.7510; 0.2671 0.4911 0.2501; 0.2322 0.2602 0.0024; 0.2330 0.2595 0.4994", "O": "0.8635 0.8505 0.8772; 0.8794 0.8495 0.6271; 0.8696 0.8541 0.3777; 0.8812 0.8548 0.1312; 0.9152 0.5945 0.8231; 0.8162 0.5863 0.5644; 0.9352 0.5887 0.3178; 0.8142 0.5896 0.0703; 0.8740 0.3452 0.8752; 0.8839 0.3485 0.6228; 0.8683 0.3536 0.3742; 0.8819 0.3564 0.1251; 0.9348 0.0837 0.8087; 0.8123 0.0844 0.5675; 0.9349 0.0903 0.3228; 0.8162 0.0908 0.0728; 0.6195 0.8626 0.8722; 0.6277 0.8953 0.6251; 0.6177 0.8951 0.3750; 0.6318 0.9019 0.1258; 0.5724 0.6554 0.5820; 0.6843 0.6628 0.3183; 0.5713 0.6613 0.0675; 0.6232 0.3995 0.8744; 0.6319 0.3902 0.6233; 0.6185 0.3969 0.3748; 0.6324 0.3953 0.1260; 0.6809 0.1532 0.8247; 0.5647 0.1607 0.5687; 0.6831 0.1623 0.3188; 0.5635 0.1622 0.0668; 0.3627 0.8552 0.8718; 0.3760 0.8573 0.6203; 0.3671 0.8535 0.3727; 0.3845 0.8543 0.1214; 0.4452 0.5904 0.8202; 0.3208 0.5932 0.5738; 0.4353 0.5900 0.3220; 0.3186 0.5905 0.0697; 0.3714 0.3543 0.8756; 0.3825 0.3537 0.6259; 0.3694 0.3549 0.3761; 0.3813 0.3540 0.1259; 0.4371 0.0832 0.8134; 0.3138 0.0891 0.5670; 0.4349 0.0886 0.3169; 0.3181 0.0874 0.0648; 0.1167 0.8943 0.8746; 0.1290 0.8951 0.6255; 0.1181 0.8973 0.3761; 0.1346 0.8930 0.1273; 0.1823 0.6578 0.8194; 0.0658 0.6597 0.5711; 0.1842 0.6604 0.3205; 0.0639 0.6611 0.0680; 0.1195 0.3985 0.8749; 0.1336 0.3971 0.6257; 0.1188 0.3958 0.3743; 0.1320 0.3995 0.1250; 0.1865 0.1641 0.8197; 0.0660 0.1612 0.5679; 0.1865 0.1625 0.3167; 0.0680 0.1632 0.0699"}}, "notes_on_the_results": {"doubts": ["The methods disagree widely on the tetragonal phase's mean static permittivity: from 45.8 to 74.8."]}, "run_times": ["one phase's search with PET-MAD, and its r²SCAN+rVV10 relaxations in our DFT code, 3 runs (95 atoms): 795 to 1,087 s each on 4 vCPUs (AMD EPYC).", "one phase's search with PET-MAD, and its r²SCAN+rVV10 relaxations in our DFT code, 3 runs (95 atoms): 920 to 1,996 s each on 8 vCPUs (AMD EPYC).", "one phase's r²SCAN+rVV10 relaxations in our DFT code as a clamped film, with starts and steps from PET-MAD, 3 runs (95 atoms): 194 to 662 s each on 8 vCPUs (AMD EPYC 9755).", "r²SCAN+rVV10 relaxations and responses to fields and strains, for 3 phases, in our DFT code (95 atoms): 11,094 s on 8 vCPUs (Intel Xeon).", "the phases relaxed again in r²SCAN, in our DFT code, with steps from PET-MAD (95 atoms): 169 s on 8 vCPUs (AMD EPYC).", "r²SCAN relaxations and responses to fields and strains, for 3 phases, in our DFT code (95 atoms): 13,312 s on 8 vCPUs (Intel Xeon).", "the phases relaxed again in PBEsol, in our DFT code, with steps from PET-MAD (95 atoms): 320 s on 8 vCPUs (Intel Xeon).", "PBEsol relaxations and responses to fields and strains, for 3 phases, in our DFT code (95 atoms): 3,702 s on 8 vCPUs (AMD EPYC).", "the phases relaxed again in LDA, in our DFT code, with steps from PET-MAD (95 atoms): 289 s on 8 vCPUs (AMD EPYC).", "LDA relaxations and responses to fields and strains, for 3 phases, in our DFT code (95 atoms): 4,456 s on 8 vCPUs (Intel Xeon).", "HSE06 single points in our DFT code, with a search for lower electronic states (95 atoms): 1,117 s on 16 vCPUs (Intel Xeon)."]}